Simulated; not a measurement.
{"formula": "AuSn4Te5", "space_group": "I4/mmm", "property": "optical response and colour of a metal", "method": {"name": "r²SCAN+rVV10", "program": "dft", "known_error": "In our tests on 21 metals, its reflectance near 633 nm missed the measured one by 4 percentage points in the median, but by 19 to 28 in copper, TiN and AuAl₂, and in an earlier test by 38 in VN."}, "notes": ["The spectrum is that of independent particles, without local fields or spin–orbit coupling. The free electrons' damping isn't calculated, but taken as 0.1 eV. The transitions between bands are smeared by 0.1 eV, and their lifetimes, which would smooth peaks and dips, are left out.", "A reflectance is a flat surface's at normal incidence, and the colour is that of its mirror reflection in daylight. They and ε are means over polarisations. The film is free-standing and has that mean ε, and the sunlight is AM1.5G. The sphere is far smaller than the wavelength, and a value for a range is a mean over photon energy. The dip is the lowest clear local minimum from 390 to 750 nm, and its place is only rough.", "The lowest plasmon is taken as the first energy at which ε₁ rises through zero with an ε₂ under 2, or under 5 if that zero is sharp. The strongest peak of energy loss can lie far higher. Over 8 eV ε₁ often grazes zero, so the plasmon can be many eV wide, and another zero could have counted. Its energy hasn't been tested against measurement."], "values": {"unscreened_plasma_energy_of_free_electrons_eV": 3.86, "least_unscreened_plasma_energy_over_polarisations_eV": 3.25, "polarisation_of_plasmon_and_onset": "along c", "lowest_plasmon_eV": 15.32, "interband_onset_eV": null, "reflectance_percent": {"450 nm": 69, "550 nm": 74, "633 nm": 76, "650 nm": 75}, "permittivity_at_633_nm": {"ε1": -24, "ε2": 42}, "dip_in_reflectance": {"wavelength_nm": 480, "reflectance_percent": 67}, "interband_ε2": {"0.5 eV": 25, "0.75 eV": 21, "1 eV": 33, "1.25 eV": 62, "1.5 eV": 63, "2 eV": 38, "3 eV": 14, "5 eV": 3.1}, "plasmonic_quality_−ε1/ε2_at_633_nm": 0.57, "colour_CIELAB": {"L*": 89, "a*": 1, "b*": 4, "C*": 4}, "sunlight_absorbed_by_an_opaque_piece_percent": 31, "daylight_through_a_10_nm_film_percent": 13, "width_of_hyperbolic_range_eV": 0.0, "absorption_of_a_small_sphere_in_water_um2_per_um3": {"400 to 700 nm": 9.6, "700 to 1350 nm": 2.0}, "mean_interband_ε2_from_800_to_2500_nm": 42}, "structure": {"cell": {"a": 4.384, "c": 30.841}, "sites": [["Au", "2a", 0, 0, 0], ["Sn", "4e", 0, 0, 0.1969], ["Sn", "4e", 0, 0, 0.4021], ["Te", "2b", 0, 0, 0.5], ["Te", "4e", 0, 0, 0.0938], ["Te", "4e", 0, 0, 0.2995]], "relaxed_in": "r²SCAN+rVV10", "starting_structure": "a calculated one from the Alexandria database"}, "ground_state": {"method": "r²SCAN+rVV10", "program": "dft", "energy_above_hull_meV_per_atom": 59, "magnetic_order": "none"}, "notes_on_the_results": {"notes": ["The free electrons' plasma energy is 3.86 eV (3.2 across c and 4.9 along c). The plasmon is given for light polarised along c, where the crystal conducts best. That polarisation's ε₁ first rises through zero at 0.79 eV, but with an ε₂ of 18 that is too damped to count as a plasmon. The lowest zero that is sharp, or has little loss, is the plasmon at 15.32 eV.", "Up to 8 eV, the mean ε₂ of the transitions between bands has local peaks of 72 at 1.4 eV and 5.0 at 6.6 eV. For light polarised along c, the ε₂ of the transitions between bands is already over 1 at 0.3 eV, the lowest energy that is looked at, so no onset is given. A clear window, in which it stays under 1 just above the plasmon, is looked for only where the plasmon lies under 5 eV.", "At 633 nm, depending on the polarisation, it reflects 75% across c and 78% along c, a contrast of 3 points.", "The absorption of a small sphere of it in water has no strong, clear peak between 0.5 and 5 eV, but rises to 169 μm² per μm³ by 5 eV. The sphere's plasmon needs ε₁ near −3.5 and a small ε₂.", "From 1.42 eV to 1.76 eV, ε₁ is negative for one polarisation and positive for another, and that is the widest of several such stretches. But to count as hyperbolic it has to be larger in size than ε₂ in both, and no such range is 0.05 eV wide. Within that stretch it comes nearest at 1.47 eV, where ε is 8.5 + 61i across c and −13 + 79i along c."]}, "run_times": {"this_property": ["r²SCAN+rVV10 single point with independent-particle optics (10 atoms, 200 k-points, 159 bands, k·p interpolation between the k-points): 2.8 min on 4 vCPUs (Intel Xeon)."]}}